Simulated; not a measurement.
{"formula": "NH4GaBP2O8(OH)", "space_group": "P2_1/c", "property": "spin–orbit splittings at the band edges", "method": {"name": "r²SCAN with spin–orbit coupling", "program": "dft", "known_error": "In our tests on 11 semiconductors with no atom heavier than tellurium, r²SCAN's split-off energies were typically 5% under the measured ones (in Carrier and Wei, arXiv:cond-mat/0403409), while its gaps are usually too narrow, and its spin splittings have had only one test against measurement (Sakano et al., arXiv:1205.3005)."}, "notes": ["The bands, and so the gap, were made self-consistent with spin–orbit coupling, with no atom moved.", "The crystal has an inversion, which with time reversal keeps every level twofold, so no band's spins are split.", "Coordinates of k are in the reciprocal axes of the conventional cell.", "The remaining notes are on the crystal's structure and ground state.", "The gap in r²SCAN is typically 20 to 30% too narrow, by our tests."], "structure": {"cell": {"a": 9.398, "b": 8.274, "c": 9.619, "beta": 103.88}, "sites": [["N", "4e", 0.1747, 0.0967, 0.0651], ["H", "4e", 0.1043, 0.1875, 0.0201], ["H", "4e", 0.1421, 0.0512, 0.153], ["H", "4e", 0.175, 0.0057, -0.0076], ["H", "4e", 0.2777, 0.1426, 0.1017], ["H", "4e", 0.3928, 0.074, 0.5], ["Ga", "4e", 0.2082, 0.6544, 0.9345], ["B", "4e", 0.3318, 0.0617, 0.6933], ["P", "4e", 0.074, 0.5599, 0.2048], ["P", "4e", 0.4174, 0.7403, 0.7247], ["O", "4e", 0.0767, 0.5137, 0.8036], ["O", "4e", 0.0804, 0.661, 0.0736], ["O", "4e", 0.1124, 0.6545, 0.3457], ["O", "4e", 0.1866, 0.083, 0.7201], ["O", "4e", 0.3083, 0.0468, 0.5356], ["O", "4e", 0.3504, 0.6289, 0.817], ["O", "4e", 0.3535, 0.7157, 0.566], ["O", "4e", 0.4076, 0.5799, 0.2682], ["O", "4e", 0.4137, 0.2091, 0.7413]], "relaxed_in": "r²SCAN", "starting_structure": "a measured one from the Crystallography Open Database"}, "values": {"r²SCAN_gap_without_the_coupling_eV": 5.71, "r²SCAN_gap_with_the_coupling_eV": 5.71, "valence_top_at": "near k = (0, 0.33, 0)", "conduction_bottom_at": "Γ", "valence_spin_splitting_meV": 0, "valence_spin_splitting_coefficient_α_eV_Å": 0, "conduction_spin_splitting_meV": 0, "conduction_spin_splitting_coefficient_α_eV_Å": 0}, "ground_state": {"method": "r²SCAN", "program": "dft", "energy_above_hull_meV_per_atom": 0, "magnetic_order": "none"}, "notes_on_the_results": {"notes": ["Without the coupling, neither edge is a threefold level that lies clear of the other bands, so no split-off energy is given."]}, "run_times": {"this_property": ["r²SCAN+SOC single point with band energies (76 atoms, 18 k-points, with a search for the band edges over many further k-points): 2.0 min on 16 vCPUs (Intel Xeon)."]}}